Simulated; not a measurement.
{"formula": "CaMgAg4Zn2", "space_group": "R-3m", "property": "optical response and colour of a metal", "method": {"name": "r²SCAN", "program": "dft", "known_error": "In our tests on 21 metals, its reflectance near 633 nm missed the measured one by 4 percentage points in the median, but by 19 to 28 in copper, TiN and AuAl₂, and in an earlier test by 38 in VN."}, "notes": ["The spectrum is that of independent particles, without local fields or spin–orbit coupling. The free electrons' damping isn't calculated, but taken as 0.1 eV. The transitions between bands are smeared by 0.1 eV, and their lifetimes, which would smooth peaks and dips, are left out.", "A reflectance is a flat surface's at normal incidence, and the colour is that of its mirror reflection in daylight. They and ε are means over polarisations. The film is free-standing and has that mean ε, and the sunlight is AM1.5G. The sphere is far smaller than the wavelength, and a value for a range is a mean over photon energy. The dip is the lowest clear local minimum from 390 to 750 nm, and its place is only rough.", "r²SCAN puts the filled d bands of Ag too high, so any transitions from them begin too low, in a true metal by some tenths of an eV.", "The lowest plasmon is taken as the first energy at which ε₁ rises through zero with an ε₂ under 2, or under 5 if that zero is sharp. The strongest peak of energy loss can lie far higher. Over 8 eV ε₁ often grazes zero, so the plasmon can be many eV wide, and another zero could have counted. Its energy hasn't been tested against measurement."], "values": {"unscreened_plasma_energy_of_free_electrons_eV": 7.06, "least_unscreened_plasma_energy_over_polarisations_eV": 6.23, "polarisation_of_plasmon_and_onset": "across c", "lowest_plasmon_eV": 8.23, "interband_onset_eV": null, "reflectance_percent": {"450 nm": 49, "550 nm": 86, "633 nm": 89, "650 nm": 89}, "permittivity_at_633_nm": {"ε1": -19, "ε2": 6.1}, "dip_in_reflectance": {"wavelength_nm": 440, "reflectance_percent": 47}, "interband_ε2": {"0.5 eV": 75, "0.75 eV": 35, "1 eV": 32, "1.25 eV": 21, "1.5 eV": 17, "2 eV": 5.1, "3 eV": 8.0, "5 eV": 3.6}, "plasmonic_quality_−ε1/ε2_at_633_nm": 3.1, "colour_CIELAB": {"L*": 94, "a*": -7, "b*": 24, "C*": 25}, "sunlight_absorbed_by_an_opaque_piece_percent": 18, "daylight_through_a_10_nm_film_percent": 46, "width_of_hyperbolic_range_eV": 0.0, "absorption_of_a_small_sphere_in_water_um2_per_um3": {"400 to 700 nm": 27, "700 to 1350 nm": 1.8}, "mean_interband_ε2_from_800_to_2500_nm": 31}, "structure": {"cell": {"a": 4.556, "c": 24.91}, "sites": [["Ca", "3a", 0, 0, 0], ["Mg", "3b", 0, 0, 0.5], ["Ag", "6c", 0, 0, 0.1264], ["Ag", "6c", 0, 0, 0.3945], ["Zn", "6c", 0, 0, 0.2441]], "relaxed_in": "r²SCAN", "starting_structure": "a calculated one from the Alexandria database"}, "ground_state": {"method": "r²SCAN", "program": "dft", "energy_above_hull_meV_per_atom": 82, "magnetic_order": "none"}, "notes_on_the_results": {"notes": ["The free electrons' plasma energy is 7.06 eV (7.4 across c and 6.2 along c). The plasmon is given for light polarised across c, where the crystal conducts best. That polarisation's ε₁ first rises through zero at 2.83 eV, but with an ε₂ of 5.6 that is too damped to count as a plasmon. The lowest zero that is sharp, or has little loss, is the plasmon at 8.23 eV. By axis, the lowest plasmons are: none under 8 eV (a zero at 2.83 eV is too damped) across c and 7.93 eV along c.", "Up to 8 eV, the mean ε₂ of the transitions between bands has local peaks of 8.9 at 3.1 eV and 3.7 at 5.3 eV. For light polarised across c, the ε₂ of the transitions between bands is already over 1 at 0.3 eV, the lowest energy that is looked at, so no onset is given. A clear window, in which it stays under 1 just above the plasmon, is looked for only where the plasmon lies under 5 eV.", "At 633 nm, depending on the polarisation, it reflects 91% across c and 83% along c, a contrast of 8 points.", "Between 0.5 and 5 eV, a small sphere of it in water absorbs with its most prominent peak at 3.96 eV, where its cross-section for each volume is 152 μm² per μm³ and ε is −2.7 + 1.8i for the polarisation that absorbs most. The sphere's plasmon needs ε₁ near −3.5 and a small ε₂.", "From 2.83 eV to 2.97 eV, ε₁ is negative for one polarisation and positive for another. But to count as hyperbolic it has to be larger in size than ε₂ in both, and no such range is 0.05 eV wide. Within that stretch it comes nearest at 2.88 eV, where ε is 0.46 + 6.8i across c and −8.5 + 4.5i along c."]}, "run_times": {"this_property": ["r²SCAN single point with independent-particle optics (8 atoms, 400 k-points, 111 bands, k·p interpolation between the k-points): 81 s on 4 vCPUs (AMD EPYC)."]}}